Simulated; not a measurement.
{"formula": "La2GeTe", "space_group": "R-3m", "property": "orbital make-up of the electronic states", "method": {"name": "r²SCAN+rVV10, with Löwdin's projections of the states", "program": "our DFT code", "known_error": "In our tests on 61 crystals, our DFT code and VASP agreed within 0.05 eV on a centre and 1 point on a share nine times in ten, but another choice of orbitals often changes a share by 10 to 60% of itself, and typically moves a centre by 0.1 eV, or by 0.3 for an early metal's d and 0.7 for a metal's p."}, "notes": ["Our DFT code projects the states on free atoms' orbitals, made orthogonal by Löwdin's method, and our own script averages over energy, so counts and shares are approximate.", "A shell's centre is the mean energy of the middle 80% of its filled states, over all its element's atoms, and its marks are the means around their 10% and 90% points. Its count includes its share of the bonds, so a formally empty shell has one too.", "Energies are from the Fermi level, and states are counted down to −12 eV, or −17 for La 5d, Ge 4s, Ge 4p, Te 5s and Te 5p. A shell may have gaps between its marks, so its centre is a mean and needn't be a level. Weight in a distant band can pull a mark far out, and the centre too.", "Densities of states are of both spins, and are converged to about 5%, except beside narrow peaks and in dips. Those at the Fermi level are averaged over about 0.1 eV, so beside a steep edge they take in its tail.", "The rest of the states lies in shells that aren't named, such as most elements' outer s, or in no orbital, as between the atoms. Most metals' empty p shells aren't projected on, so their neighbours' counts and shares take in part of that weight.", "The d shell of La is wide enough to take in part of the neighbours' states, so its weight in the filled states and at the Fermi level can be too high.", "The f shell of La is empty in the free atom, so its count is mixed in from other states, and its weight in the filled states and at the Fermi level depends much on the projection.", "These states are calculated without spin–orbit coupling, which would split Te 5p."], "caution": "The crystal's structure or ground state is in some doubt; see the notes after the results.", "values": {"filled_shells": {"La 5d": {"electrons_per_atom": 2.0, "centre_eV": null, "lower_mark_eV": null, "upper_mark_eV": -0.4}, "La 4f": {"electrons_per_atom": 0.1, "centre_eV": -1.17, "lower_mark_eV": -4.2, "upper_mark_eV": -0.3}, "Ge 4s": {"electrons_per_atom": 1.4, "centre_eV": -7.04, "lower_mark_eV": -7.2, "upper_mark_eV": -6.6}, "Ge 4p": {"electrons_per_atom": 3.2, "centre_eV": -0.75, "lower_mark_eV": -2.2, "upper_mark_eV": -0.4}, "Te 5s": {"electrons_per_atom": 1.6, "centre_eV": -11.18, "lower_mark_eV": -11.3, "upper_mark_eV": -11.1}, "Te 5p": {"electrons_per_atom": 4.5, "centre_eV": -2.92, "lower_mark_eV": -3.6, "upper_mark_eV": -1.9}}, "states_at_the_fermi_level_per_eV_per_atom": 0.085, "mean_states_per_eV_per_atom_in_ranges_from_the_fermi_level": {"−1.5 to 0 eV": 0.99, "−0.3 to 0 eV": 0.31, "0 to 0.3 eV": 0.076, "0 to 1.5 eV": 0.32}, "shares_at_the_fermi_level_percent": {"La 5d": 40, "Ge 4p": 36, "Te 5p": 11, "La 4f": 10, "the rest": 2}, "states_at_the_fermi_level_per_eV_per_atom_of_its_element": {"La 5d": 0.069, "La 4f": 0.018, "Ge 4s": 0.0, "Ge 4p": 0.12, "Te 5s": 0.0, "Te 5p": 0.037}}, "structure": {"cell": {"a": 4.484, "c": 22.432}, "sites": [["La", "6c", 0, 0, 0.2586], ["Ge", "3a", 0, 0, 0], ["Te", "3b", 0, 0, 0.5]], "relaxed_in": "r²SCAN+rVV10", "starting_structure": "a calculated one from the Alexandria database"}, "ground_state": {"method": "r²SCAN+rVV10", "program": "our DFT code", "energy_above_hull_meV_per_atom": 0, "magnetic_order": "none"}, "notes_on_the_results": {"notes": ["Part of La 5d lies far down, among the s bands, which pull its lower mark down to −7.1 eV, and can pull its centre too, which comes out at −1.92 eV, so neither is given as a value.", "Within 1.5 eV of the Fermi level the density of states, per eV and atom and averaged over about 0.1 eV, is highest (2.19) at −0.50 eV. It stays above half of that from −1.13 to −0.33 eV. Within 1.5 eV of the Fermi level it is lowest (0.062) at +0.05 eV.", "The remaining notes are on the crystal's structure and ground state.", "The ground state's bands, in r²SCAN+rVV10, touch or overlap only slightly, and that functional can close a real gap."]}, "run_times": {"this_property": ["Our DFT code, r²SCAN+rVV10 single point with density of states (4 atoms, 9×9×9 k-mesh, 17×17×17 k-mesh for the density of states): 16 s on 16 vCPUs (AMD EPYC)."]}}